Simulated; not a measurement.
{"formula": "Sc2Ti4Ga3C3", "space_group": "C2/c", "property": "orbital make-up of the electronic states", "method": {"name": "r²SCAN, with Löwdin's projections of the states", "program": "our DFT code", "known_error": "In our tests on 61 crystals, our DFT code and VASP agreed within 0.05 eV on a centre and 1 point on a share nine times in ten, but another choice of orbitals often changes a share by 10 to 60% of itself, and typically moves a centre by 0.1 eV, or by 0.3 for an early metal's d and 0.7 for a metal's p."}, "notes": ["Our DFT code projects the states on free atoms' orbitals, made orthogonal by Löwdin's method, and our own script averages over energy, so counts and shares are approximate.", "A shell's centre is the mean energy of the middle 80% of its filled states, over all its element's atoms, and its marks are the means around their 10% and 90% points. Its count includes its share of the bonds, so a formally empty shell has one too.", "Energies are from the Fermi level, and states are counted down to −17 eV. A shell may have gaps between its marks, so its centre is a mean and needn't be a level. Weight in a distant band can pull a mark far out, and the centre too.", "Densities of states are of both spins, and are converged to about 5%, except beside narrow peaks and in dips. Those at the Fermi level are averaged over about 0.1 eV, so beside a steep edge they take in its tail.", "The rest of the states lies in shells that aren't named, such as most elements' outer s, or in no orbital, as between the atoms. Most metals' empty p shells aren't projected on, so their neighbours' counts and shares take in part of that weight.", "The d shell of Sc is wide enough to take in part of the neighbours' states, so its weight in the filled states and at the Fermi level can be too high."], "values": {"filled_shells": {"Sc 3d": {"electrons_per_atom": 1.7, "centre_eV": -2.29, "lower_mark_eV": null, "upper_mark_eV": -0.4}, "Ti 3d": {"electrons_per_atom": 2.8, "centre_eV": -2.33, "lower_mark_eV": null, "upper_mark_eV": -0.5}, "Ga 4s": {"electrons_per_atom": 1.1, "centre_eV": -6.46, "lower_mark_eV": -9.1, "upper_mark_eV": -2.8}, "Ga 4p": {"electrons_per_atom": 2.5, "centre_eV": -2.78, "lower_mark_eV": null, "upper_mark_eV": -0.8}, "C 2p": {"electrons_per_atom": 3.4, "centre_eV": -3.13, "lower_mark_eV": -4.4, "upper_mark_eV": -2.0}}, "states_at_the_fermi_level_per_eV_per_atom": 0.33, "mean_states_per_eV_per_atom_in_ranges_from_the_fermi_level": {"−1.5 to 0 eV": 0.52, "−0.3 to 0 eV": 0.3, "0 to 0.3 eV": 0.38, "0 to 1.5 eV": 0.47}, "shares_at_the_fermi_level_percent": {"Ti 3d": 58, "Sc 3d": 22, "Ga 4p": 11, "C 2p": 4, "Ga 4s": 1, "the rest": 4}, "states_at_the_fermi_level_per_eV_per_atom_of_its_element": {"Sc 3d": 0.44, "Ti 3d": 0.59, "Ga 4s": 0.015, "Ga 4p": 0.14, "C 2p": 0.055}}, "structure": {"cell": {"a": 9.399, "b": 5.43, "c": 13.879, "beta": 103.33}, "sites": [["Sc", "8f", 0.0458, 0.0815, 0.8953], ["Ti", "8f", 0.1102, 0.4104, 0.0806], ["Ti", "8f", 0.2258, 0.4191, 0.4194], ["Ga", "4e", 0, 0.4554, 0.25], ["Ga", "8f", 0.2297, 0.1448, 0.2506], ["C", "4c", 0.25, 0.25, 0], ["C", "8f", 0.0855, 0.2564, 0.5001]], "relaxed_in": "r²SCAN", "starting_structure": "a calculated one from the Open Quantum Materials Database"}, "ground_state": {"method": "r²SCAN", "program": "our DFT code", "energy_above_hull_meV_per_atom": 18, "magnetic_order": "none"}, "notes_on_the_results": {"notes": ["Part of Sc 3d lies far down, among the s bands, which pull its lower mark down to −7.2 eV, so that isn't given as a value.", "Part of Ti 3d lies far down, among the s bands, which pull its lower mark down to −6.4 eV, so that isn't given as a value.", "Part of Ga 4p lies far down, among the s bands, which pull its lower mark down to −7.3 eV, so that isn't given as a value.", "Within 1.5 eV of the Fermi level the density of states, per eV and atom and averaged over about 0.1 eV, is highest (0.92) at −1.00 eV. It stays above half of that from −1.58 to −0.73 eV, which reaches beyond those 1.5 eV. Within 1.5 eV of the Fermi level it is lowest (0.28) at −0.15 eV."]}, "run_times": {"this_property": ["Our DFT code, r²SCAN single point with density of states (24 atoms, 8×8×8 k-mesh, 14×14×14 k-mesh for the density of states): 3.9 min on 16 vCPUs (AMD EPYC)."]}}